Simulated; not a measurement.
{"material": "amorphous SiO₂/largely crystalline HfO₂ with an oxide layer of 75% Ag and 25% C", "family": "dipole layers between amorphous silica and largely crystalline hafnia", "design": {"dopant": "C", "codopant": "Ag", "share": 75}, "added_cations_1e14_per_cm2": {"Ag": 5.44, "C": 1.81}, "method": "Learned potentials made this structure. NEP89 quenched the two films, and PET-MAD relaxed them, and then, with every mass set to 25 u, melted the middle of the stack at 5000 K, held it at 3200 K for 4.5 ps, cooled it to 1400 K in 9 ps and then to 100 K, and relaxed it. r²SCAN at 500 eV (PAW, Γ point, dipole correction) then relaxed it for up to 12 steps, towards 0.12 eV/Å. Atoms tagged 0 stayed where the potentials put them, and those tagged 2 moved as one body. The undoped stacks' and crystalline oxides' values were calculated beforehand in the DFT code, with the same PAW files. A threshold shift is the vacuum step of a blank, which is the same stack with a layer of HfO₂, less this stack's. In trials with C alone, no chain of bonds joined the silica to the hafnia in 12 of 16 cells. The shift of such a cell is that of two separate faces with the oxide between them, and not of a bonded gate stack. About half of the carbon was free CO₂.", "check_against_measurements": "This method missed its check: for six elements, differences between mean shifts were 0.32 V off, where 0.25 was allowed and predicting no change gives 0.44. That supports a large change's direction, and not its size. The other quantities are unchecked. No measured shift was compared for Ag. No measured shift was compared for C.", "limits": "There is no silicon channel, gate metal or fixed charge, and the layer was put at the interface by hand. The potentials have no explicit long-range electrostatics. PET-MAD's energies favour large dipoles more than r²SCAN's do, so it probably exaggerates differences between layers. The slab's free faces can set its gap. The melt's height is fixed by an assumed volume for each oxide, which the added thickness mostly repeats.", "note": "This is one small glass. Its step scatters from glass to glass by 0.6 to 1.2 V, depending on the layer, so only the mean of many is a prediction. A state's shares are as the DFT code divides it among the atoms, and another division would give other shares.", "zero_of_the_shifts": "The blank only adds HfO₂ to HfO₂, which should shift nothing, yet its vacuum step lies 0.26 ± 0.05 V from that of the stack with no layer, for an unknown cause. So the zero of these shifts is unsure by about that much, and those from the blank were mostly more negative than the measured ones.", "threshold_shift_of_all_cells_V": {"mean": -0.906, "standard_error": 0.093, "cells": 125, "mean_from_the_stack_with_no_layer": -0.631}, "r2SCAN": {"vacuum_step_hafnia_less_silica_eV": -0.204, "slab_gap_eV": 2.815, "highest_filled_state_shares": {"Si": 0.0, "O": 0.35, "Hf": 0.04, "Ag": 0.6, "C": 0.0}, "lowest_empty_state_shares": {"Si": 0.04, "O": 0.44, "Hf": 0.04, "Ag": 0.47, "C": 0.01}, "threshold_shift_V": -1.043, "largest_force_left_eV_per_angstrom": 0.066, "dopants": {"Ag": {"effective_coordination_number": 3.11, "oxygen_bond_angstrom": 2.297, "share_of_its_oxygens_on_Si": 0.42, "share_of_its_oxygens_on_Hf": 0.47}, "C": {"effective_coordination_number": 2.4, "oxygen_bond_angstrom": 1.219, "share_of_its_oxygens_on_Si": 0.2, "share_of_its_oxygens_on_Hf": 0.2}}, "Si_O_Si_bridges": 44, "oxygens_on_one_Si": 8, "O_O_bonds": 0}, "structure_from_the_learned_potentials": {"cell_angstrom": [10.5, 10.5, 29.0], "elements": "Si O O O O O O Si O Si O O Si O Si Si O O O O O O O Si O Si Si Si O Si O O Si O Si O O O Si Si O O O O O O Si Si O O O O O O Si Si O O O O O Si Si O O O O Si O Si O Si Hf O O Hf O O Hf Hf Hf O O Hf O O Hf O O O O O O Hf Hf O O Hf O O O O O O O O Hf O O Hf O O Hf Hf O O Hf O O O O O O Hf O Hf O O O Hf O O O Hf Hf Hf Hf O O O O O Hf Hf O O Ag O Ag C C O O Ag O Ag Ag O Ag", "tags": "111010101010111010011001010101100011111010010110000111001101001101000001211112221112221121212212111211121112221221221211222121111212212121212222111111111111111", "positions_angstrom": [[8.871, 4.672, 11.558], [2.924, 9.298, 11.581], [8.783, 0.713, 16.574], [4.388, 4.452, 6.115], [10.232, 3.826, 11.337], [7.135, 4.186, 6.048], [4.023, 3.689, 16.374], [8.097, 5.47, 6.424], [4.68, 3.509, 10.912], [2.338, 1.19, 5.86], [6.142, 1.608, 9.798], [5.652, 2.505, 7.493], [5.455, 7.35, 9.708], [6.942, 6.679, 9.884], [9.884, 7.354, 12.334], [0.326, 8.301, 8.485], [8.356, 0.271, 10.483], [5.387, 7.601, 8.093], [7.51, 8.94, 7.026], [8.323, 4.397, 13.043], [0.917, 7.656, 11.899], [2.685, 3.723, 7.828], [7.8, 0.941, 7.617], [4.35, 2.337, 15.536], [9.202, 10.196, 5.471], [4.71, 1.921, 10.509], [0.176, 9.542, 5.802], [2.755, 3.666, 13.362], [9.549, 5.746, 5.723], [1.236, 3.542, 10.906], [9.024, 8.729, 12.042], [5.148, 8.707, 5.831], [6.307, 1.23, 8.264], [0.181, 9.492, 7.416], [1.531, 8.865, 10.982], [2.273, 4.72, 10.458], [9.559, 8.481, 9.485], [4.432, 6.227, 10.404], [7.33, 5.277, 9.156], [5.132, 10.328, 6.087], [9.295, 6.208, 11.348], [1.743, 5.409, 5.887], [5.978, 4.854, 8.329], [1.989, 2.86, 12.165], [0.517, 6.892, 7.694], [3.46, 1.767, 9.491], [3.799, 4.889, 11.052], [0.481, 6.482, 6.12], [0.49, 7.967, 5.335], [2.345, 2.781, 5.402], [3.814, 0.568, 5.542], [5.248, 8.75, 10.495], [1.663, 8.41, 9.421], [1.545, 4.215, 14.334], [2.765, 4.144, 6.257], [6.256, 7.944, 6.762], [7.85, 4.277, 10.338], [3.576, 4.94, 12.702], [8.501, 5.274, 7.999], [4.631, 0.734, 11.599], [6.557, 0.323, 5.425], [7.849, 10.387, 6.355], [4.501, 9.596, 11.726], [0.45, 10.09, 11.005], [1.267, 0.123, 5.23], [1.019, 2.6, 9.576], [5.297, 0.058, 7.713], [2.272, 2.344, 8.573], [1.971, 1.234, 7.443], [5.749, 4.013, 6.939], [7.004, 6.656, 6.144], [9.386, 9.633, 10.676], [9.94, 2.238, 23.335], [6.963, 9.269, 17.9], [6.996, 3.927, 20.072], [0.805, 5.769, 19.551], [10.004, 0.431, 19.703], [3.542, 3.987, 23.761], [2.1, 7.486, 22.24], [4.691, 5.735, 23.328], [3.056, 4.005, 18.102], [2.087, 9.524, 17.943], [9.447, 5.679, 19.057], [9.938, 5.738, 23.343], [5.94, 5.736, 21.743], [5.982, 0.485, 23.709], [0.569, 2.153, 19.64], [8.344, 3.98, 16.199], [8.791, 7.489, 23.77], [2.009, 0.555, 20.071], [8.794, 0.494, 23.77], [1.632, 3.952, 20.063], [8.792, 3.986, 23.765], [4.689, 9.233, 23.333], [0.862, 9.312, 19.533], [0.69, 9.231, 21.758], [6.895, 6.346, 14.885], [7.54, 2.17, 16.166], [4.688, 7.669, 19.188], [0.733, 3.989, 23.708], [6.865, 2.417, 17.936], [1.745, 2.229, 17.94], [7.134, 7.503, 20.207], [3.218, 9.234, 21.946], [1.626, 7.513, 20.104], [1.726, 5.485, 17.837], [8.561, 5.46, 14.7], [8.469, 2.239, 21.946], [0.734, 0.488, 23.708], [7.355, 7.488, 22.236], [0.118, 1.246, 14.278], [3.542, 7.486, 23.76], [9.941, 9.237, 23.345], [5.722, 6.02, 19.599], [8.468, 9.24, 21.959], [3.214, 5.736, 21.944], [8.616, 10.296, 18.338], [0.697, 2.237, 21.752], [4.089, 2.451, 18.977], [7.252, 0.457, 20.024], [0.688, 5.741, 21.756], [3.221, 2.235, 21.951], [5.983, 3.993, 23.708], [5.88, 2.03, 19.657], [3.543, 0.484, 23.764], [5.94, 9.067, 19.612], [5.908, 2.099, 15.126], [0.078, 5.223, 15.58], [3.592, 2.541, 14.097], [7.356, 0.489, 22.241], [4.126, 4.97, 19.362], [8.467, 5.739, 21.955], [5.982, 7.482, 23.704], [8.167, 4.361, 18.428], [7.353, 3.989, 22.236], [3.18, 0.686, 18.186], [4.689, 2.236, 23.34], [9.848, 8.778, 18.373], [5.943, 2.242, 21.758], [6.736, 5.657, 17.953], [0.732, 7.488, 23.718], [5.943, 9.232, 21.751], [2.104, 3.986, 22.235], [2.106, 0.485, 22.237], [9.575, 2.9, 18.639], [5.015, 9.095, 13.15], [1.913, 7.755, 16.716], [1.134, 9.662, 14.33], [7.108, 8.942, 12.993], [0.63, 0.199, 14.302], [1.213, 5.35, 15.012], [3.825, 1.037, 16.335], [4.791, 0.199, 19.291], [9.258, 1.95, 9.448], [9.632, 6.931, 13.839], [4.965, 6.995, 13.982], [6.858, 7.698, 16.491], [1.983, 6.307, 15.031], [0.206, 2.813, 16.33]]}, "structure_after_r2SCAN": {"cell_angstrom": [10.5, 10.5, 29.0], "elements": "Si O O O O O O Si O Si O O Si O Si Si O O O O O O O Si O Si Si Si O Si O O Si O Si O O O Si Si O O O O O O Si Si O O O O O O Si Si O O O O O Si Si O O O O Si O Si O Si Hf O O Hf O O Hf Hf Hf O O Hf O O Hf O O O O O O Hf Hf O O Hf O O O O O O O O Hf O O Hf O O Hf Hf O O Hf O O O O O O Hf O Hf O O O Hf O O O Hf Hf Hf Hf O O O O O Hf Hf O O Ag O Ag C C O O Ag O Ag Ag O Ag", "tags": "111010101010111010011001010101100011111010010110000111001101001101000001211112221112221121212212111211121112221221221211222121111212212121212222111111111111111", "positions_angstrom": [[8.903, 4.702, 11.58], [2.919, 9.42, 11.535], [8.846, 0.828, 16.587], [4.388, 4.452, 6.115], [10.226, 3.795, 11.33], [7.135, 4.186, 6.048], [4.072, 3.822, 16.466], [8.097, 5.47, 6.424], [4.689, 3.526, 10.901], [2.338, 1.19, 5.86], [6.161, 1.647, 9.788], [5.652, 2.505, 7.493], [5.448, 7.356, 9.711], [6.939, 6.688, 9.884], [9.951, 7.367, 12.31], [0.326, 8.301, 8.485], [8.271, 0.184, 10.43], [5.387, 7.601, 8.093], [7.51, 8.94, 7.026], [8.365, 4.477, 13.076], [0.967, 7.72, 11.875], [2.685, 3.723, 7.828], [7.8, 0.941, 7.617], [4.394, 2.475, 15.621], [9.202, 10.196, 5.471], [4.726, 1.939, 10.507], [0.176, 9.542, 5.802], [2.751, 3.737, 13.397], [9.549, 5.746, 5.723], [1.25, 3.53, 10.927], [9.023, 8.696, 12.022], [5.148, 8.707, 5.831], [6.307, 1.23, 8.264], [0.181, 9.492, 7.416], [1.537, 8.94, 10.954], [2.27, 4.72, 10.47], [9.55, 8.442, 9.469], [4.43, 6.228, 10.384], [7.33, 5.284, 9.162], [5.132, 10.328, 6.087], [9.392, 6.21, 11.32], [1.743, 5.409, 5.887], [5.978, 4.854, 8.329], [1.998, 2.887, 12.211], [0.517, 6.892, 7.694], [3.481, 1.776, 9.479], [3.801, 4.901, 11.058], [0.481, 6.482, 6.12], [0.49, 7.967, 5.335], [2.345, 2.781, 5.402], [3.814, 0.568, 5.542], [5.235, 8.757, 10.489], [1.666, 8.458, 9.4], [1.525, 4.379, 14.285], [2.765, 4.144, 6.257], [6.256, 7.944, 6.762], [7.862, 4.309, 10.364], [3.604, 4.963, 12.697], [8.501, 5.274, 7.999], [4.682, 0.755, 11.602], [6.557, 0.323, 5.425], [7.849, 10.387, 6.355], [4.51, 9.618, 11.724], [0.396, 10.114, 10.957], [1.267, 0.123, 5.23], [1.039, 2.578, 9.603], [5.297, 0.058, 7.713], [2.272, 2.344, 8.573], [1.971, 1.234, 7.443], [5.749, 4.013, 6.939], [7.004, 6.656, 6.144], [9.348, 9.592, 10.649], [10.023, 2.358, 23.43], [7.08, 9.423, 17.99], [7.112, 4.036, 20.146], [0.887, 5.882, 19.66], [10.1, 0.56, 19.798], [3.625, 4.106, 23.856], [2.182, 7.605, 22.334], [4.773, 5.854, 23.422], [3.152, 4.119, 18.231], [2.203, 9.634, 18.056], [9.539, 5.768, 19.144], [10.021, 5.857, 23.438], [6.023, 5.856, 21.838], [6.065, 0.604, 23.804], [0.67, 2.268, 19.742], [8.449, 4.079, 16.251], [8.873, 7.608, 23.865], [2.099, 0.683, 20.163], [8.876, 0.614, 23.864], [1.736, 4.069, 20.156], [8.874, 4.105, 23.86], [4.772, 9.352, 23.428], [0.942, 9.435, 19.615], [0.772, 9.35, 21.853], [7.063, 6.534, 14.928], [7.603, 2.284, 16.207], [4.831, 7.784, 19.205], [0.816, 4.108, 23.803], [6.977, 2.488, 18.0], [1.856, 2.34, 18.049], [7.237, 7.623, 20.296], [3.3, 9.354, 22.04], [1.689, 7.633, 20.188], [1.813, 5.594, 17.949], [8.663, 5.54, 14.742], [8.552, 2.358, 22.041], [0.816, 0.607, 23.803], [7.438, 7.607, 22.331], [0.159, 1.539, 14.305], [3.625, 7.605, 23.855], [10.024, 9.356, 23.44], [5.847, 6.136, 19.672], [8.551, 9.359, 22.054], [3.297, 5.855, 22.039], [8.715, 10.486, 18.405], [0.779, 2.356, 21.847], [4.203, 2.568, 19.079], [7.357, 0.579, 20.116], [0.771, 5.86, 21.851], [3.304, 2.354, 22.046], [6.066, 4.112, 23.803], [5.993, 2.148, 19.748], [3.625, 0.603, 23.859], [6.053, 9.185, 19.699], [5.953, 2.284, 15.182], [0.184, 5.415, 15.66], [3.57, 2.65, 14.208], [7.439, 0.608, 22.336], [4.24, 5.098, 19.462], [8.55, 5.858, 22.05], [6.065, 7.602, 23.799], [8.269, 4.458, 18.49], [7.436, 4.108, 22.331], [3.292, 0.798, 18.297], [4.772, 2.355, 23.435], [9.927, 8.952, 18.435], [6.026, 2.362, 21.852], [6.838, 5.742, 18.013], [0.815, 7.607, 23.812], [6.026, 9.351, 21.846], [2.187, 4.105, 22.33], [2.188, 0.604, 22.332], [9.672, 2.978, 18.699], [5.004, 9.066, 13.134], [2.151, 7.747, 16.957], [1.034, 9.886, 14.346], [7.099, 8.803, 13.015], [0.599, 0.457, 14.324], [1.31, 5.486, 15.059], [3.928, 1.164, 16.439], [4.896, 0.316, 19.399], [9.151, 2.01, 9.738], [9.751, 6.94, 13.815], [4.934, 7.085, 14.315], [7.008, 7.858, 16.57], [2.16, 6.372, 15.121], [0.313, 3.018, 16.474]]}, "run_times": ["melt and quench of 2 cells with the learned potential PET-MAD, 64 runs (159 atoms): 2,135 to 7,452 s each on 4 vCPUs (AMD EPYC, Intel Xeon).", "r²SCAN relaxation, 126 runs (159 atoms): 114 to 886 s each on 16 vCPUs (AMD EPYC, Intel Xeon).", "HSE06 single point, 4 runs (159 atoms): 567 to 666 s each on 16 vCPUs (AMD EPYC, Intel Xeon)."]}